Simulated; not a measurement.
{"formula": "Tl4PbU3O12", "space_group": "Im-3m", "property": "Bader charges", "method": {"name": "r²SCAN, with Bader's analysis of the density", "program": "our DFT code", "known_error": "In our tests on over 100 crystals, our DFT code's and VASP's mean charges of an element differed by 0.01 e in the median, and by about 0.3 e at most, in perchlorates, where our DFT code's match a calculation with all the electrons."}, "notes": ["Sites are numbered by element in the order of the structure's list, and are given only where an element's atoms differ by 0.05 e or more.", "A Bader charge is not an oxidation state: in a salt it's usually smaller, and in an alloy it also counts how the atoms share the space.", "Our own script averages the atoms' charges, and gives any maximum of the density on a bond between two like atoms of a non-metal or metalloid to those atoms.", "The values leave out spin–orbit coupling.", "The remaining notes are on the crystal's structure and ground state.", "Where empty 5f levels set the gap, that in r²SCAN can be far narrower than a hybrid functional's, and we haven't tested it against measurement.", "With spin–orbit coupling a gap in r²SCAN is usually too narrow, so it needn't be nearer the real one than the gap without."], "structure": {"cell": {"a": 8.78}, "sites": [["Tl", "8c", 0.25, 0.25, 0.25], ["Pb", "2a", 0, 0, 0], ["U", "6b", 0, 0.5, 0.5], ["O", "12d", 0.25, 0, 0.5], ["O", "12e", 0.2807, 0, 0]], "relaxed_in": "r²SCAN", "starting_structure": "a calculated one from the Alexandria database"}, "values": {"mean_charges_e": {"Tl": 0.78, "Pb": 1.5, "U": 2.98, "O": -1.13}, "charges_of_unlike_sites_e": {"O1": -1.17, "O2": -1.09}, "mean_basin_volumes_Å3": {"Tl": 26.3, "Pb": 19.8, "U": 14.2, "O": 14.2}}, "ground_state": {"method": "r²SCAN", "program": "our DFT code", "energy_above_hull_meV_per_atom": 3, "magnetic_order": "none"}, "run_times": {"this_property": ["Our DFT code, r²SCAN single point with Bader charges (20 atoms, 5×5×5 k-mesh): 56 s on 4 vCPUs (Intel Xeon)."]}}